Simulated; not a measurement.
{"formula": "Ta9O21(PO4)", "space_group": "I-4", "property": "infrared spectrum", "method": {"name": "r²SCAN, from the harmonic vibrations at Γ and the Born charges", "program": "dft", "known_error": "In our tests of r²SCAN on 200 measured infrared and Raman lines of 41 crystals, half of the frequencies were within 1.6% and nine in ten within 7%, soft ones worst, but no intensity was compared with a measurement."}, "notes": ["By symmetry, the optical modes are 24A, seen in Raman spectra alone; and 26B + 26E, seen in both Raman and infrared spectra.", "Only a few kinds of bond are examined in naming a mode's motion, so it may also stretch others.", "The lines are at their harmonic, transverse frequencies. Stability away from Γ wasn't calculated. Intensities are areas, averaged over directions and for a mole of the formula as it's written. A relative one has the largest as 100, and is null where symmetry forbids the line. Brackets give the direction of the field that is absorbed. Only the main shares of the kinetic energy are given.", "The values leave out spin–orbit coupling.", "The remaining notes are on the crystal's structure and ground state.", "In a wide-gap oxide of Ti, V, Nb, Ta, Mo or W, the gap in r²SCAN is typically 0 to 15% below the measured edge of absorption, by our tests."], "caution": "Some of these results are doubtful; see the notes after them.", "values": {"infrared_active_lines": 52, "strongest_line_cm-1": 796, "its_intensity_km_per_mol": 19631, "total_intensity_km_per_mol": 65216, "highest_polar_longitudinal_frequency_cm-1": 1120, "lines": [{"frequency_cm-1": 15, "symmetry": "B (∥ c)", "relative_intensity": 1, "raman_active": true, "kinetic_energy": "Ta 97%"}, {"frequency_cm-1": 59, "symmetry": "A", "relative_intensity": null, "raman_active": true, "kinetic_energy": "Ta 90%"}, {"frequency_cm-1": 63, "symmetry": "E (⊥ c)", "relative_intensity": 0, "raman_active": true, "kinetic_energy": "Ta 92%"}, {"frequency_cm-1": 78, "symmetry": "B (∥ c)", "relative_intensity": 0, "raman_active": true, "kinetic_energy": "Ta 91%"}, {"frequency_cm-1": 84, "symmetry": "E (⊥ c)", "relative_intensity": 1, "raman_active": true, "kinetic_energy": "Ta 87%"}, {"frequency_cm-1": 88, "symmetry": "A", "relative_intensity": null, "raman_active": true, "kinetic_energy": "Ta 84%, O 16%"}, {"frequency_cm-1": 93, "symmetry": "B (∥ c)", "relative_intensity": 0, "raman_active": true, "kinetic_energy": "Ta 77%, O 22%"}, {"frequency_cm-1": 106, "symmetry": "E (⊥ c)", "relative_intensity": 0, "raman_active": true, "kinetic_energy": "Ta 94%"}, {"frequency_cm-1": 107, "symmetry": "A", "relative_intensity": null, "raman_active": true, "kinetic_energy": "Ta 81%, O 19%"}, {"frequency_cm-1": 109, "symmetry": "A", "relative_intensity": null, "raman_active": true, "kinetic_energy": "O 69%, Ta 31%"}, {"frequency_cm-1": 141, "symmetry": "E (⊥ c)", "relative_intensity": 2, "raman_active": true, "kinetic_energy": "O 56%, Ta 44%"}, {"frequency_cm-1": 144, "symmetry": "B (∥ c)", "relative_intensity": 1, "raman_active": true, "kinetic_energy": "O 42%, Ta 39%, P 19%"}, {"frequency_cm-1": 147, "symmetry": "A", "relative_intensity": null, "raman_active": true, "kinetic_energy": "Ta 74%, O 26%"}, {"frequency_cm-1": 155, "symmetry": "B (∥ c)", "relative_intensity": 0, "raman_active": true, "kinetic_energy": "Ta 63%, O 30%"}, {"frequency_cm-1": 165, "symmetry": "B (∥ c)", "relative_intensity": 4, "raman_active": true, "kinetic_energy": "O 81%, Ta 18%"}, {"frequency_cm-1": 172, "symmetry": "B (∥ c)", "relative_intensity": 0, "raman_active": true, "kinetic_energy": "Ta 59%, O 40%"}, {"frequency_cm-1": 173, "symmetry": "E (⊥ c)", "relative_intensity": 15, "raman_active": true, "kinetic_energy": "Ta 53%, O 46%"}, {"frequency_cm-1": 180, "symmetry": "A", "relative_intensity": null, "raman_active": true, "kinetic_energy": "O 61%, Ta 39%"}, {"frequency_cm-1": 188, "symmetry": "A", "relative_intensity": null, "raman_active": true, "kinetic_energy": "O 53%, Ta 47%"}, {"frequency_cm-1": 194, "symmetry": "E (⊥ c)", "relative_intensity": 9, "raman_active": true, "kinetic_energy": "O 72%, Ta 20%"}, {"frequency_cm-1": 200, "symmetry": "E (⊥ c)", "relative_intensity": 2, "raman_active": true, "kinetic_energy": "O 73%, Ta 26%"}, {"frequency_cm-1": 213, "symmetry": "E (⊥ c)", "relative_intensity": 3, "raman_active": true, "kinetic_energy": "O 94%"}, {"frequency_cm-1": 228, "symmetry": "B (∥ c)", "relative_intensity": 0, "raman_active": true, "kinetic_energy": "Ta 65%, O 35%"}, {"frequency_cm-1": 232, "symmetry": "E (⊥ c)", "relative_intensity": 20, "raman_active": true, "kinetic_energy": "Ta 51%, O 48%"}, {"frequency_cm-1": 232, "symmetry": "A", "relative_intensity": null, "raman_active": true, "kinetic_energy": "O 88%"}, {"frequency_cm-1": 235, "symmetry": "B (∥ c)", "relative_intensity": 18, "raman_active": true, "kinetic_energy": "O 88%"}, {"frequency_cm-1": 237, "symmetry": "A", "relative_intensity": null, "raman_active": true, "kinetic_energy": "O 64%, Ta 36%"}, {"frequency_cm-1": 248, "symmetry": "B (∥ c)", "relative_intensity": 0, "raman_active": true, "kinetic_energy": "O 73%, Ta 27%"}, {"frequency_cm-1": 249, "symmetry": "A", "relative_intensity": null, "raman_active": true, "kinetic_energy": "O 61%, Ta 39%"}, {"frequency_cm-1": 251, "symmetry": "E (⊥ c)", "relative_intensity": 5, "raman_active": true, "kinetic_energy": "O 53%, Ta 46%"}, {"frequency_cm-1": 259, "symmetry": "B (∥ c)", "relative_intensity": 3, "raman_active": true, "kinetic_energy": "O 96%"}, {"frequency_cm-1": 260, "symmetry": "E (⊥ c)", "relative_intensity": 6, "raman_active": true, "kinetic_energy": "O 80%, Ta 20%"}, {"frequency_cm-1": 262, "symmetry": "E (⊥ c)", "relative_intensity": 10, "raman_active": true, "kinetic_energy": "O 75%, Ta 25%"}, {"frequency_cm-1": 268, "symmetry": "B (∥ c)", "relative_intensity": 0, "raman_active": true, "kinetic_energy": "O 83%, Ta 17%"}, {"frequency_cm-1": 278, "symmetry": "A", "relative_intensity": null, "raman_active": true, "kinetic_energy": "O 94%"}, {"frequency_cm-1": 279, "symmetry": "A", "relative_intensity": null, "raman_active": true, "kinetic_energy": "O 95%"}, {"frequency_cm-1": 280, "symmetry": "E (⊥ c)", "relative_intensity": 0, "raman_active": true, "kinetic_energy": "O 96%"}, {"frequency_cm-1": 286, "symmetry": "B (∥ c)", "relative_intensity": 0, "raman_active": true, "kinetic_energy": "O 98%"}, {"frequency_cm-1": 292, "symmetry": "A", "relative_intensity": null, "raman_active": true, "kinetic_energy": "O 92%"}, {"frequency_cm-1": 294, "symmetry": "E (⊥ c)", "relative_intensity": 0, "raman_active": true, "kinetic_energy": "O 87%"}, {"frequency_cm-1": 316, "symmetry": "E (⊥ c)", "relative_intensity": 8, "raman_active": true, "kinetic_energy": "O 94%"}, {"frequency_cm-1": 343, "symmetry": "A", "relative_intensity": null, "raman_active": true, "kinetic_energy": "O 98%"}, {"frequency_cm-1": 353, "symmetry": "E (⊥ c)", "relative_intensity": 2, "raman_active": true, "kinetic_energy": "O 98%"}, {"frequency_cm-1": 371, "symmetry": "A", "relative_intensity": null, "raman_active": true, "kinetic_energy": "O 93%"}, {"frequency_cm-1": 379, "symmetry": "E (⊥ c)", "relative_intensity": 0, "raman_active": true, "kinetic_energy": "O 93%"}, {"frequency_cm-1": 380, "symmetry": "B (∥ c)", "relative_intensity": 0, "raman_active": true, "kinetic_energy": "O 89%"}, {"frequency_cm-1": 397, "symmetry": "B (∥ c)", "relative_intensity": 0, "raman_active": true, "kinetic_energy": "O 92%"}, {"frequency_cm-1": 403, "symmetry": "B (∥ c)", "relative_intensity": 0, "raman_active": true, "kinetic_energy": "O 90%"}, {"frequency_cm-1": 423, "symmetry": "A", "relative_intensity": null, "raman_active": true, "kinetic_energy": "O 83%, Ta 17%"}, {"frequency_cm-1": 451, "symmetry": "E (⊥ c)", "relative_intensity": 15, "raman_active": true, "kinetic_energy": "O 81%, Ta 16%"}, {"frequency_cm-1": 452, "symmetry": "B (∥ c)", "relative_intensity": 0, "raman_active": true, "kinetic_energy": "O 96%", "motion": "bends PO₄ groups"}, {"frequency_cm-1": 469, "symmetry": "E (⊥ c)", "relative_intensity": 0, "raman_active": true, "kinetic_energy": "O 95%"}, {"frequency_cm-1": 471, "symmetry": "A", "relative_intensity": null, "raman_active": true, "kinetic_energy": "O 95%", "motion": "bends PO₄ groups"}, {"frequency_cm-1": 481, "symmetry": "B (∥ c)", "relative_intensity": 4, "raman_active": true, "kinetic_energy": "O 94%"}, {"frequency_cm-1": 482, "symmetry": "A", "relative_intensity": null, "raman_active": true, "kinetic_energy": "O 97%"}, {"frequency_cm-1": 511, "symmetry": "E (⊥ c)", "relative_intensity": 0, "raman_active": true, "kinetic_energy": "O 96%", "motion": "stretches Ta–O"}, {"frequency_cm-1": 522, "symmetry": "B (∥ c)", "relative_intensity": 50, "raman_active": true, "kinetic_energy": "O 96%", "motion": "stretches Ta–O"}, {"frequency_cm-1": 525, "symmetry": "A", "relative_intensity": null, "raman_active": true, "kinetic_energy": "O 97%", "motion": "stretches Ta–O"}, {"frequency_cm-1": 540, "symmetry": "B (∥ c)", "relative_intensity": 15, "raman_active": true, "kinetic_energy": "O 99%", "motion": "stretches Ta–O"}, {"frequency_cm-1": 589, "symmetry": "E (⊥ c)", "relative_intensity": 6, "raman_active": true, "kinetic_energy": "O 70%, P 28%", "motion": "bends PO₄ groups"}, {"frequency_cm-1": 589, "symmetry": "B (∥ c)", "relative_intensity": 0, "raman_active": true, "kinetic_energy": "O 75%, P 24%", "motion": "bends PO₄ groups"}, {"frequency_cm-1": 655, "symmetry": "A", "relative_intensity": null, "raman_active": true, "kinetic_energy": "O 99%", "motion": "stretches Ta–O"}, {"frequency_cm-1": 656, "symmetry": "B (∥ c)", "relative_intensity": 0, "raman_active": true, "kinetic_energy": "O 99%", "motion": "stretches Ta–O"}, {"frequency_cm-1": 663, "symmetry": "E (⊥ c)", "relative_intensity": 1, "raman_active": true, "kinetic_energy": "O 99%", "motion": "stretches Ta–O"}, {"frequency_cm-1": 665, "symmetry": "A", "relative_intensity": null, "raman_active": true, "kinetic_energy": "O 96%", "motion": "stretches Ta–O"}, {"frequency_cm-1": 695, "symmetry": "E (⊥ c)", "relative_intensity": 11, "raman_active": true, "kinetic_energy": "O 95%", "motion": "stretches Ta–O"}, {"frequency_cm-1": 723, "symmetry": "B (∥ c)", "relative_intensity": 0, "raman_active": true, "kinetic_energy": "O 93%", "motion": "stretches Ta–O"}, {"frequency_cm-1": 796, "symmetry": "E (⊥ c)", "relative_intensity": 100, "raman_active": true, "kinetic_energy": "O 95%", "motion": "stretches Ta–O"}, {"frequency_cm-1": 815, "symmetry": "B (∥ c)", "relative_intensity": 1, "raman_active": true, "kinetic_energy": "O 89%", "motion": "stretches Ta–O"}, {"frequency_cm-1": 949, "symmetry": "A", "relative_intensity": null, "raman_active": true, "kinetic_energy": "O 98%", "motion": "stretches Ta–O"}, {"frequency_cm-1": 962, "symmetry": "E (⊥ c)", "relative_intensity": 6, "raman_active": true, "kinetic_energy": "O 86%", "motion": "stretches Ta–O"}, {"frequency_cm-1": 970, "symmetry": "B (∥ c)", "relative_intensity": 1, "raman_active": true, "kinetic_energy": "O 86%", "motion": "stretches Ta–O"}, {"frequency_cm-1": 1028, "symmetry": "A", "relative_intensity": null, "raman_active": true, "kinetic_energy": "O 100%", "motion": "stretches P–O symmetrically"}, {"frequency_cm-1": 1042, "symmetry": "A", "relative_intensity": null, "raman_active": true, "kinetic_energy": "O 97%", "motion": "stretches Ta–O"}, {"frequency_cm-1": 1050, "symmetry": "B (∥ c)", "relative_intensity": 1, "raman_active": true, "kinetic_energy": "O 84%", "motion": "stretches Ta–O"}, {"frequency_cm-1": 1094, "symmetry": "E (⊥ c)", "relative_intensity": 8, "raman_active": true, "kinetic_energy": "O 72%, P 26%", "motion": "stretches P–O antisymmetrically"}]}, "structure": {"cell": {"a": 15.613, "c": 3.832}, "sites": [["Ta", "2a", 0, 0, 0], ["Ta", "8g", 0.1067, 0.2198, 0.9915], ["Ta", "8g", 0.1151, 0.6724, 0.0025], ["P", "2c", 0, 0.5, 0.25], ["O", "2b", 0, 0, 0.5], ["O", "8g", 0.0097, 0.7211, 0.9921], ["O", "8g", 0.0525, 0.4359, 0.468], ["O", "8g", 0.054, 0.1154, 0.9969], ["O", "8g", 0.1135, 0.2531, 0.4904], ["O", "8g", 0.1446, 0.6556, 0.5109], ["O", "8g", 0.1757, 0.78, 0.0175]], "relaxed_in": "r²SCAN", "starting_structure": "a calculated one from the Materials Project"}, "ground_state": {"method": "r²SCAN", "program": "dft", "energy_above_hull_meV_per_atom": 0, "magnetic_order": "none"}, "notes_on_the_results": {"notes": ["The Born charges, as means over directions and each element's atoms, are 7.23 for Ta, 4.78 for P and −2.80 for O. A line's dipole needn't follow from the mean Born charges, since their principal values run from 6.54 to 9.86 for Ta, from 3.33 to 5.50 for P and from −7.55 to −0.98 for O.", "The polar mode at 15 cm⁻¹ is so soft that a small error in the forces would move it far.", "The lowest vibration at Γ, at 15 cm⁻¹, is too near zero to tell whether the crystal would distort."]}, "run_times": {"this_property": ["r²SCAN DFPT Γ-point phonons, permittivity and Born charges with their ground state (35 atoms, 24 k-points, further k-points of its own for the field's response): 88 s on 16 vCPUs (AMD EPYC).", "r²SCAN DFPT Γ-point phonons with their ground state (35 atoms, 80 k-points): 3.0 min on 16 vCPUs (AMD EPYC).", "Together these used 71 vCPU-minutes."]}}